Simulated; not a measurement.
{"formula": "AlAsO4", "space_group": "P3_121", "property": "point defect", "of": {"defect": "Si on Al's site"}, "method": {"name": "HSE06 supercell at one k-point, with the atoms held where r²SCAN left them after a search in PBEsol, and corrected for its size", "program": "VASP 6.6.1, with our DFT code for the band gap and the permittivities, and pydefect 0.10.1 for the correction", "known_error": "Twenty donors' levels were 0.13 eV from measured ones on average, but the eight deeper than 0.1 eV were 0.3 off and the worst 1.2."}, "notes": ["Charges from +1 to −1 were calculated, in a supercell of 72 atoms whose images lie 10.1 Å apart. There, at one k-point, VASP relaxed eleven defect structures with PBEsol, and then, with r²SCAN, the best at each charge that the defect held. A relaxation stops, often at its first step in the second functional, once it is predicted to gain under 4 meV more in the first or 8 meV in the second, and that gain is counted. One that runs out of steps may have up to 50 meV left. The size correction (after Kumagai and Oba) uses a static permittivity of 4.9 to 5.0 by axis.", "Only the nearest neighbours are listed, so longer bonds may be left out.", "The remaining notes are on the crystal's structure and ground state.", "The gap in r²SCAN is typically 20 to 30% too narrow, by our tests."], "caution": "Some of these results are doubtful; see the notes after them.", "structure": {"cell": {"a": 5.035, "c": 11.265}, "sites": [["Al", "3a", 0.4576, 0, "1/3"], ["As", "3b", 0.4557, 0, "5/6"], ["O", "6c", 0.1087, 0.7019, 0.2809], ["O", "6c", 0.1178, 0.7138, 0.7866]], "relaxed_in": "r²SCAN", "starting_structure": "a measured one from the Crystallography Open Database"}, "values": {"host_band_gap_eV": 6.28, "stable_charges": [1, -1], "transition_levels": [{"charges": "+1/-1", "above_valence_band_eV": 5.17, "below_conduction_band_eV": 1.11}]}, "ground_state": {"method": "r²SCAN", "program": "our DFT code", "energy_above_hull_meV_per_atom": 0, "magnetic_order": "none"}, "notes_on_the_results": {"notes": ["VASP then ran HSE06 on three of the defect's structures and on the perfect cell, with the atoms held. Those are the states that were stable in r²SCAN or might become so, and the hybrid hasn't tested any other charge. The valence-band top is the perfect cell's highest level, moved by r²SCAN's step from its k-point to the true top, and the gap of 6.3 eV is HSE06's by our DFT code.", "As the Fermi level rises through the gap, the defect's charge goes from +1 to −1. (+1/−1) lies 5.17 eV above the valence-band top and 1.11 eV below the conduction-band bottom. It takes more than one electron at once (negative U), and there the charge 0 lies 0.15 eV higher.", "Counting from the valence-band top, the study from r²SCAN's energies, in the same gap, has (+1/0) at 4.24 eV; (0/−1) unsettled at 5.91 eV. Not all of that study's levels are settled.", "At a charge of +1, it has 4 O at 1.63 Å, where Al had 4 O at 1.75 Å. At a charge of −1, it has 4 O at 1.54 to 1.68 Å, where Al had 4 O at 1.75 Å, and lies 0.4 Å off the site, and one O atom has moved 1.0 Å off its site.", "The study in r²SCAN traps an electron 2.04 eV from the conduction-band bottom, at a charge of 0. Methods can differ by half an eV or more on such a carrier, even on one structure.", "HSE06 often makes so wide a gap too narrow, by a few tenths of an eV or, in the widest, by over 2 eV, so levels may lie further from one edge or both than is given, and one just inside the true gap may be missed."]}, "run_times": {"this_property": ["Our DFT code, r²SCAN single point (18 atoms, 50 k-points): 6 s on 4 vCPUs (Intel Xeon).", "Our DFT code, HSE06 single point with band energies (18 atoms, 36 k-points, bands at 1 k-point): 31 s on 16 vCPUs (Intel Xeon).", "Our DFT code, r²SCAN single point with band energies (18 atoms, 72 k-points, bands at 4 k-points): 9 s on 4 vCPUs (Intel Xeon).", "Our DFT code, r²SCAN DFPT Γ-point phonons, permittivity and Born charges with their ground state (18 atoms, 50 k-points, 72-point k-mesh for the field's response in a reduced basis): 7.9 min on 16 vCPUs (Intel Xeon).", "pydefect, finite-size charge corrections, 19 runs: 2 to 4 s each on 4 vCPUs, summing to 50 s.", "Its runs, timed or not, include those on the perfect crystal, and the semilocal search for the defect's structures."]}}